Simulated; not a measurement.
{"formula": "Y6AgAu5", "space_group": "Cmmm", "property": "optical response and colour of a metal", "method": {"name": "r²SCAN", "program": "dft", "known_error": "In our tests on 21 metals, its reflectance near 633 nm missed the measured one by 4 percentage points in the median, but by 19 to 28 in copper, TiN and AuAl₂, and in an earlier test by 38 in VN."}, "notes": ["The spectrum is that of independent particles, without local fields or spin–orbit coupling. The free electrons' damping isn't calculated, but taken as 0.1 eV. The transitions between bands are smeared by 0.1 eV, and their lifetimes, which would smooth peaks and dips, are left out.", "A reflectance is a flat surface's at normal incidence, and the colour is that of its mirror reflection in daylight. They and ε are means over polarisations. The film is free-standing and has that mean ε, and the sunlight is AM1.5G. The sphere is far smaller than the wavelength, and a value for a range is a mean over photon energy. The dip is the lowest clear local minimum from 390 to 750 nm, and its place is only rough.", "r²SCAN puts the filled d bands of Au too high, so any transitions from them begin too low, in a true metal by some tenths of an eV.", "The lowest plasmon is taken as the first energy at which ε₁ rises through zero with an ε₂ under 2, or under 5 if that zero is sharp. The strongest peak of energy loss can lie far higher. Over 8 eV ε₁ often grazes zero, so the plasmon can be many eV wide, and another zero could have counted. Its energy hasn't been tested against measurement."], "values": {"unscreened_plasma_energy_of_free_electrons_eV": 4.81, "least_unscreened_plasma_energy_over_polarisations_eV": 4.73, "polarisation_of_plasmon_and_onset": "none, as they are those of the mean ε", "lowest_plasmon_eV": 11.94, "interband_onset_eV": null, "reflectance_percent": {"450 nm": 30, "550 nm": 37, "633 nm": 52, "650 nm": 56}, "permittivity_at_633_nm": {"ε1": -3.6, "ε2": 5.4}, "dip_in_reflectance": {"wavelength_nm": 400, "reflectance_percent": 29}, "interband_ε2": {"0.5 eV": 61, "0.75 eV": 49, "1 eV": 27, "1.25 eV": 11, "1.5 eV": 6.0, "2 eV": 5.1, "3 eV": 6.4, "5 eV": 6.8}, "plasmonic_quality_−ε1/ε2_at_633_nm": 0.67, "colour_CIELAB": {"L*": 68, "a*": 8, "b*": 11, "C*": 14}, "sunlight_absorbed_by_an_opaque_piece_percent": 38, "daylight_through_a_10_nm_film_percent": 55, "width_of_hyperbolic_range_eV": 0.0, "absorption_of_a_small_sphere_in_water_um2_per_um3": {"400 to 700 nm": 31, "700 to 1350 nm": 6.5}, "mean_interband_ε2_from_800_to_2500_nm": 29}, "structure": {"cell": {"a": 5.065, "b": 15.259, "c": 7.185}, "sites": [["Y", "4k", 0, 0, 0.2547], ["Y", "8n", 0, 0.3318, 0.2501], ["Ag", "2b", 0.5, 0, 0], ["Au", "2c", 0.5, 0, 0.5], ["Au", "4i", 0, 0.1586, 0], ["Au", "4j", 0, 0.1685, 0.5]], "relaxed_in": "r²SCAN", "starting_structure": "a calculated one from the Alexandria database"}, "ground_state": {"method": "r²SCAN", "program": "dft", "energy_above_hull_meV_per_atom": 28, "magnetic_order": "none"}, "notes_on_the_results": {"notes": ["The free electrons' plasma energy is 4.81 eV (4.9 along a, 4.8 along b and 4.7 along c). The mean ε₁ first rises through zero at 2.37 eV, but with an ε₂ of 6.1 that is too damped to count as a plasmon. The lowest zero that is sharp, or has little loss, is the plasmon at 11.94 eV.", "Up to 8 eV, the mean ε₂ of the transitions between bands has local peaks of 8.9 at 3.9 eV and 7.5 at 5.7 eV. It is already over 1 at 0.3 eV, the lowest energy that is looked at, so no onset is given. A clear window, in which it stays under 1 just above the plasmon, is looked for only where the plasmon lies under 5 eV.", "At 633 nm, depending on the polarisation, it reflects 51% along a, 51% along b and 53% along c, a contrast of 2 points.", "Between 0.5 and 5 eV, a small sphere of it in water absorbs with its most prominent peak at 2.00 eV, where its cross-section for each volume is 39 μm² per μm³ and ε is −3.3 + 5.4i for the polarisation that absorbs most. By 5 eV that cross-section has risen further, to 63. The sphere's plasmon needs ε₁ near −3.5 and a small ε₂.", "From 4.91 eV to 5.11 eV, ε₁ is negative for one polarisation and positive for another, and that is the widest of several such stretches. But to count as hyperbolic it has to be larger in size than ε₂ in both, and no such range is 0.05 eV wide. Within that stretch it comes nearest at 4.95 eV, where ε is 0.20 + 7.1i along a, −0.19 + 7.2i along b and 0.06 + 7.0i along c."]}, "run_times": {"this_property": ["r²SCAN single point with independent-particle optics (12 atoms, 216 k-points, 108-point k-mesh for the optics, 200 bands, k·p interpolation between the k-points): 2.6 min on 4 vCPUs (AMD EPYC)."]}}